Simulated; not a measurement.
{"formula": "Zn2InTaN4", "space_group": "Pmn2_1", "property": "phonon spectrum", "method": {"name": "harmonic phonons by finite displacements in r²SCAN", "program": "The DFT code for the forces and phonopy 4.13 for the interpolation, with our own scripts for the force constants and sums", "known_error": "In our tests of r²SCAN on insulators without moments, the highest optical frequency at Γ, without any longitudinal shift, was typically 1.3% from the measured one (91 crystals) and the entropy at 298 K 1.2% (62), with nine in ten within about 6 and 4%, but one soft polar mode was 30% too low."}, "notes": ["The force constants are from frozen waves at 8 distinct wavevectors, on a superlattice that is at least 10 Å across.", "The LO–TO splitting is from Born charges and ε∞ found by perturbation theory with r²SCAN.", "The sums over the modes are given whether or not the crystal survives to each temperature, and leave out anharmonicity and thermal expansion.", "An instability between the calculated wavevectors could be missed, as could a weak one to a uniform strain.", "The Debye temperature is that of a Debye spectrum with the same mean frequency, and can lie far from the usual one, which rests on the sound waves.", "The dispersion's lines are in the reciprocal axes of the conventional cell, and run from Γ up to the wave that doubles the primitive cell. A point with * is interpolated, which is least sure for the lowest branches, and can make a real mode imaginary. At ζ = 0 the longitudinal modes have their shift for that direction.", "Wavevectors q are in the reciprocal axes of the conventional cell.", "The values leave out spin–orbit coupling.", "The remaining notes are on the crystal's structure and ground state.", "The gap in r²SCAN is typically 20 to 30% too narrow, by our tests."], "structure": {"cell": {"a": 6.777, "b": 5.769, "c": 5.419}, "sites": [["Zn", "4b", 0.249, 0.1678, 0], ["In", "2a", 0, 0.3282, 0.4992], ["Ta", "2a", 0, 0.6768, 0.0015], ["N", "2a", 0, 0.3522, 0.8986], ["N", "2a", 0, 0.6815, 0.3596], ["N", "4b", 0.2342, 0.8355, 0.8777]], "relaxed_in": "r²SCAN", "starting_structure": "a calculated one from the Alexandria database"}, "values": {"has_imaginary_modes": false, "highest_frequency_cm-1": 823, "optical_frequencies_at_gamma_cm-1": [87, 102, 111, 112, 120, 130, 136, 138, 146, 159, 159, 169, 170, 171, 192, 198, 199, 209, 220, 222, 229, 387, 409, 433, 443, 454, 455, 475, 478, 481, 484, 509, 512, 513, 527, 535, 550, 648, 648, 665, 672, 677, 710, 811, 815], "frequencies_at_zone_boundary_cm-1": {"q = (1/2, 0, 0)": [66, 66, 71, 71, 121, 121, 129, 129, 138, 138, 146, 146, 152, 152, 160, 160, 177, 177, 201, 201, 209, 209, 219, 219, 424, 424, 453, 453, 459, 459, 462, 462, 476, 476, 516, 516, 527, 527, 542, 542, 652, 652, 664, 664, 756, 756, 811, 811], "q = (0, 1/2, 0)": [66, 66, 71, 85, 93, 111, 115, 124, 124, 129, 140, 141, 149, 155, 164, 171, 171, 172, 210, 211, 212, 213, 215, 231, 385, 408, 419, 437, 448, 470, 471, 483, 488, 503, 511, 520, 523, 523, 536, 560, 653, 657, 669, 675, 684, 758, 811, 818], "q = (0, 0, 1/2)": [71, 71, 73, 73, 98, 98, 117, 117, 121, 121, 131, 131, 147, 147, 159, 159, 168, 168, 212, 212, 227, 227, 233, 233, 395, 395, 432, 432, 436, 436, 482, 482, 497, 497, 503, 503, 522, 522, 556, 556, 663, 663, 674, 674, 724, 724, 821, 821], "q = (1/2, 1/2, 0)": [87, 87, 89, 89, 106, 106, 113, 113, 139, 139, 146, 146, 168, 168, 170, 170, 173, 173, 189, 189, 209, 209, 214, 214, 414, 414, 426, 426, 458, 458, 478, 478, 493, 493, 514, 514, 531, 531, 532, 532, 657, 657, 669, 669, 740, 740, 813, 813], "q = (1/2, 0, 1/2)": [90, 90, 95, 95, 106, 106, 116, 116, 120, 120, 126, 126, 161, 161, 165, 165, 176, 176, 192, 192, 221, 221, 228, 228, 416, 416, 425, 425, 451, 451, 465, 465, 478, 478, 516, 516, 532, 532, 556, 556, 654, 654, 681, 681, 735, 735, 819, 819], "q = (0, 1/2, 1/2)": [91, 91, 100, 100, 104, 104, 116, 116, 120, 120, 130, 130, 133, 133, 137, 137, 182, 182, 205, 205, 225, 225, 237, 237, 395, 395, 429, 429, 438, 438, 476, 476, 478, 478, 513, 513, 542, 542, 545, 545, 663, 663, 691, 691, 712, 712, 822, 822], "q = (1/2, 1/2, 1/2)": [99, 99, 99, 99, 119, 119, 121, 121, 128, 128, 130, 130, 134, 134, 139, 139, 198, 198, 201, 201, 212, 212, 227, 227, 408, 408, 427, 427, 445, 445, 466, 466, 493, 493, 516, 516, 521, 521, 538, 538, 680, 680, 689, 689, 714, 714, 820, 820]}, "dispersion_cm-1": {"(ζ, 0, 0)": {"ζ = 0": [0, 0, 0, 86, 102, 111, 112, 120, 130, 136, 137, 148, 159, 159, 170, 171, 171, 192, 198, 199, 209, 222, 228, 229, 387, 433, 443, 443, 454, 455, 475, 478, 481, 484, 511, 512, 513, 527, 535, 550, 648, 665, 672, 677, 710, 769, 811, 815], "ζ = 1/4*": [34, 35, 70, 95, 100, 109, 111, 125, 131, 143, 146, 149, 150, 158, 167, 172, 172, 180, 199, 202, 206, 218, 222, 226, 402, 431, 446, 449, 455, 456, 467, 473, 477, 483, 512, 516, 519, 528, 536, 548, 649, 663, 663, 670, 729, 768, 810, 814], "ζ = 1/2": [66, 66, 71, 71, 121, 121, 129, 129, 138, 138, 146, 146, 152, 152, 160, 160, 177, 177, 201, 201, 209, 209, 219, 219, 424, 424, 453, 453, 459, 459, 462, 462, 476, 476, 516, 516, 527, 527, 542, 542, 652, 652, 664, 664, 756, 756, 811, 811]}, "(0, ζ, 0)": {"ζ = 0": [0, 0, 0, 86, 102, 111, 112, 120, 130, 136, 137, 146, 159, 162, 169, 170, 171, 194, 198, 199, 215, 220, 222, 230, 387, 409, 433, 454, 455, 455, 478, 481, 484, 500, 509, 512, 513, 528, 550, 572, 648, 648, 665, 677, 682, 770, 811, 815], "ζ = 1/4*": [39, 40, 77, 84, 102, 113, 114, 116, 124, 126, 138, 139, 146, 158, 164, 171, 175, 198, 204, 206, 207, 217, 224, 226, 386, 409, 424, 448, 455, 462, 471, 473, 491, 504, 509, 514, 522, 524, 545, 565, 650, 653, 667, 676, 683, 764, 812, 816], "ζ = 1/2": [66, 66, 71, 85, 93, 111, 115, 124, 124, 129, 140, 141, 149, 155, 164, 171, 171, 172, 210, 211, 212, 213, 215, 231, 385, 408, 419, 437, 448, 470, 471, 483, 488, 503, 511, 520, 523, 523, 536, 560, 653, 657, 669, 675, 684, 758, 811, 818]}, "(0, 0, ζ)": {"ζ = 0": [0, 0, 0, 86, 102, 111, 112, 120, 130, 136, 137, 146, 159, 161, 169, 170, 174, 192, 198, 203, 209, 220, 226, 229, 387, 409, 443, 446, 455, 475, 478, 481, 484, 503, 509, 513, 514, 527, 535, 550, 648, 652, 672, 677, 710, 770, 811, 815], "ζ = 1/4*": [40, 41, 85, 85, 96, 97, 114, 118, 122, 126, 134, 140, 146, 155, 157, 158, 167, 201, 211, 211, 212, 223, 227, 233, 388, 406, 436, 439, 441, 454, 479, 488, 492, 499, 509, 510, 513, 523, 544, 557, 652, 659, 673, 678, 709, 752, 818, 818], "ζ = 1/2": [71, 71, 73, 73, 98, 98, 117, 117, 121, 121, 131, 131, 147, 147, 159, 159, 168, 168, 212, 212, 227, 227, 233, 233, 395, 395, 432, 432, 436, 436, 482, 482, 497, 497, 503, 503, 522, 522, 556, 556, 663, 663, 674, 674, 724, 724, 821, 821]}}, "density_of_states": {"bin_width_cm-1": 50, "percent_of_modes": [1, 8, 19, 10, 12, 0, 0, 1, 9, 11, 11, 1, 0, 8, 3, 1, 4]}, "mean_frequency_cm-1": 354, "mean_frequency_by_element_cm-1": {"Zn": 173, "In": 157, "Ta": 183, "N": 537}, "debye_temperature_of_the_mean_frequency_K": 679, "widest_gap_cm-1": 146, "branch_groups": [{"branches": 24, "range_cm-1": [0, 239], "kinetic_energy_percent": {"Zn": 48, "In": 24, "Ta": 23}}, {"branches": 16, "range_cm-1": [385, 572], "kinetic_energy_percent": {"N": 95}}, {"branches": 6, "range_cm-1": [648, 770], "kinetic_energy_percent": {"N": 93}}, {"branches": 2, "range_cm-1": [810, 823], "kinetic_energy_percent": {"N": 99}}], "zero_point_energy_meV_per_atom": 65.9, "vibrational_free_energy_meV_per_atom": {"50 K": 66, "100 K": 64, "200 K": 53, "298 K": 34, "600 K": -58, "1000 K": -235}, "vibrational_entropy_J_per_K_mol_atoms": {"50 K": 1.7, "100 K": 6.1, "200 K": 14.5, "298 K": 21.3, "600 K": 36.2, "1000 K": 48.4}, "isochoric_heat_capacity_J_per_K_mol_atoms": {"50 K": 3.9, "100 K": 9.1, "200 K": 15.3, "298 K": 19.0, "600 K": 23.0, "1000 K": 24.2}, "isochoric_specific_heat_at_298_K_J_per_g_K": 0.315, "mean_on_site_force_constant_N_per_m": {"Zn": 136, "In": 230, "Ta": 605, "N": 258}, "rms_displacement_along_one_axis_at_298_K_Å": {"Zn": 0.079, "In": 0.073, "Ta": 0.059, "N": 0.075}, "rms_displacement_along_one_axis_at_0_K_Å": {"Zn": 0.042, "In": 0.035, "Ta": 0.027, "N": 0.052}, "rms_displacement_by_axis_at_298_K_Å": {"Zn": {"a": 0.08, "b": 0.076, "c": 0.08}, "In": {"a": 0.068, "b": 0.075, "c": 0.076}, "Ta": {"a": 0.055, "b": 0.058, "c": 0.063}, "N": {"a": 0.074, "b": 0.074, "c": 0.076}}}, "ground_state": {"method": "r²SCAN", "program": "dft", "energy_above_hull_meV_per_atom": 0, "magnetic_order": "none"}, "notes_on_the_results": {"notes": ["The optical frequencies at Γ are without the shift of the longitudinal modes, which takes none above the highest.", "The zone's boundary is listed only where a wave doubles the cell. The softest mode there has 35% of its kinetic energy on Ta, 29% on In and 26% on Zn, and moves the atoms mostly along c. In moves furthest."]}, "run_times": {"this_property": ["r²SCAN single point (16 atoms, 128 k-points): 21 s on 4 vCPUs (AMD EPYC).", "r²SCAN single point, 118 runs: from 9 s (16 atoms, 128 k-points) to 32 s (32 atoms, 64 k-points) on 16 vCPUs (AMD EPYC), summing to 43 min.", "r²SCAN DFPT permittivity and Born charges with their ground state (16 atoms, 72 k-points, further k-points of its own for the field's response): 25 s on 16 vCPUs (AMD EPYC).", "phonopy, phonon spectrum and thermal properties from given force constants (16 atoms): 4 s on 4 vCPUs (AMD EPYC).", "phonopy, phonon density of states from given force constants (16 atoms): 2 s on 4 vCPUs (AMD EPYC).", "phonopy, phonon dispersion from given force constants (16 atoms): 2 s on 4 vCPUs (AMD EPYC).", "Together these used 11 vCPU-hours."]}}